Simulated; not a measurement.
{"reaction": "Rh(CO)4 → Rh(CO)3 + CO", "what": "Loss of CO from tetracarbonylrhodium as a neutral molecule, in the gas", "ligands": {"CO": "carbonyl"}, "about": "Each species is calculated as one uncharged molecule in vacuum, in its lowest form found, whatever its form in a real solid, liquid or vapour. Molecules are chosen to fill series, and some have never been made.", "series": ["Loss of CO from M(CO)4 as a neutral molecule, in the gas"], "method": {"program": "The DFT code, in Gaussian basis sets, with all electrons and scalar relativity (X2C).", "structures": "Shapes, conformers and spins were searched with the learned potential OrbMol-v2. The lowest few of each spin were then relaxed in PBE0-D3(BJ), which also gave the harmonic vibrations. That used x2c-TZVPPall on C and H, and the energies' basis on other atoms.", "energies": "Single points on those structures, each with a search for lower electronic states, in x2c-TZVPPall (quadruple zeta from K on) with added diffuse functions, and with no counterpoise correction. Open shells are unrestricted, and so is a singlet where that lowers it. Each species has the spin that is lowest in ωB97M-V, which is the main method. ωB97M(2) is a double hybrid. Its second-order term can fail badly for a partly filled d shell, above all in the first row.", "CCSD(T)": "On restricted Hartree–Fock orbitals, in x2c-TZVPPall, plus MP2's change on going to x2c-QZVPPall with added diffuse functions. Hf to Hg instead have cc-pwCVTZ-PP and cc-pwCVQZ-PP, with core potentials. The valence is correlated, with any shells just under it, and the rest is frozen. It isn't extrapolated to a complete basis.", "thermal_terms": "An ideal gas at 1 bar, of rigid rotors with PBE0-D3(BJ)'s unscaled harmonic vibrations. The entropy of modes under about 100 cm⁻¹ is damped by Grimme's formula. Only one conformer counts, so entropies and free energies of floppy molecules are rough. All the methods share these terms, and the spin–orbit shift.", "charges_and_bond_orders": "Intrinsic charges and spin populations come from the DFT code's own form of intrinsic atomic orbitals, and bond orders are Wiberg–Mayer indices in similar orbitals.", "spin_orbit_coupling": "Its shift is that of self-consistent two-component PBE0, in a triple-zeta basis with spin–orbit core potentials on heavy atoms. A light degenerate radical has its first-order lowering instead, and a free F, Cl or Br atom has its hydride's shift plus that lowering (an atom's from the DFT code's built-in PBE atom)."}, "check_against_measurements": "This reaction counts as unchecked, as the check had too few cases like it. On 25 measured binding enthalpies of neutral ligands (mostly CO on transition metals, and amines and ethers on group 13), ωB97M-V is off by a mean of 13 kJ/mol (12%), and misses the marks that were set beforehand.", "check_of_the_search": "Of 139 random reactions that were searched again, with 2.5 times the effort and other random starts, 0 of 263 species and 2 of 32 saddles came out over 4 kJ/mol lower. The largest fall in a barrier was 41 kJ/mol (13%). The reaction enthalpies moved by a mean of 0.1 kJ/mol (0.04%). That leaves out 1 whose repeat hadn't ended.", "products_less_reactants": {"enthalpy_at_298_K_kJ_per_mol": {"ωB97M-V": 80.3, "PBE0-D3(BJ)": 103.8, "r²SCAN-D4": 116.7, "ωB97M(2)": 95.2, "CCSD(T)": 84.3}, "agreement": "The 5 values agree on its sign. They span 36 kJ/mol, or 45% of ωB97M-V's.", "its_parts_kJ_per_mol": {"ωB97M-V electronic energy": 86.4, "spin–orbit shift": -0.1, "PBE0-D3(BJ) zero-point energy": -8.8, "heating to 298 K": 2.7}, "PBE0-D3(BJ)_entropy_at_298_K_J_per_mol_K": 161, "ωB97M-V_Gibbs_energy_at_1_bar_kJ_per_mol": {"298 K": 32, "500 K": -2, "700 K": -35}, "D3(BJ)_dispersion's_part_of_PBE0's_value_kJ_per_mol": 7.2}, "the_broken_bond_in_PBE0-D3(BJ)": {"ligand": "CO", "distances_Å": {"Rh–C": 1.929}, "bond_order": 0.75, "relaxed_force_constant_N_per_m": 210, "ligand's_intrinsic_charge_e": -0.12, "ligand's_Bader_charge_e": -0.12, "electronic_energy_to_part_the_unrelaxed_fragments_kJ_per_mol": 129, "their_relaxation_afterwards_kJ_per_mol": {"the rest": -19, "the ligand": -1}}, "ceilings_on_the_rate": {"method": "A rough ceiling, as no path was searched: the equilibrium constant, times the rate at which the two products would rejoin if every collision of hard spheres 5 Å across did so, and at most kT/h. A barrier to rejoining, a change of spin or the need to line up makes the real rate lower, perhaps by powers of ten. It's the forward rate alone, in the high-pressure limit, so a small molecule at a reactor's pressure can be far slower, and a surface far faster. The rates aren't checked against measurements, and an error of 10 kJ/mol changes one 8-fold at 300 °C. The methods share their entropies, whose error can be tenfold too, and isn't in the spread.", "200 °C": {"log10_of_the_rate_per_s": {"ωB97M-V": 9.6, "PBE0-D3(BJ)": 7.0, "r²SCAN-D4": 5.5, "ωB97M(2)": 7.9, "CCSD(T)": 9.1}, "spread_across_methods_in_powers_of_ten": 4.0, "in_ωB97M-V": {"set_by": "the products' parting", "ΔH_kJ_per_mol": 79, "log10_of_the_prefactor_of_exp(−ΔH/RT)_per_s": 18.3}}, "300 °C": {"log10_of_the_rate_per_s": {"ωB97M-V": 11.1, "PBE0-D3(BJ)": 9.0, "r²SCAN-D4": 7.8, "ωB97M(2)": 9.7, "CCSD(T)": 10.7}, "spread_across_methods_in_powers_of_ten": 3.3, "in_ωB97M-V": {"set_by": "the products' parting", "ΔH_kJ_per_mol": 78, "log10_of_the_prefactor_of_exp(−ΔH/RT)_per_s": 18.2}}, "400 °C": {"log10_of_the_rate_per_s": {"ωB97M-V": 12.2, "PBE0-D3(BJ)": 10.4, "r²SCAN-D4": 9.3, "ωB97M(2)": 11.0, "CCSD(T)": 11.9}, "spread_across_methods_in_powers_of_ten": 2.8, "in_ωB97M-V": {"set_by": "the products' parting", "ΔH_kJ_per_mol": 77, "log10_of_the_prefactor_of_exp(−ΔH/RT)_per_s": 18.2}}}, "species": [{"species": "Rh(CO)4", "name": "tetracarbonylrhodium", "formula": "C4O4Rh", "spin": "doublet", "⟨S²⟩_in_ωB97M-V": 0.757, "starts_relaxed": {"by the learned potential": 16, "by DFT, until clearly higher": 1}, "in_PBE0-D3(BJ)": {"bonds_to_the_centre": [{"ligand": "CO", "count": 4, "distances_Å": {"Rh–C": 1.929}, "bond_order": 0.75, "relaxed_force_constant_N_per_m": 210, "ligand's_intrinsic_charge_e": -0.12}], "angles_degrees": {"C–Rh–C": [94, 149, 150]}, "centre's_charge_e": {"intrinsic": 0.47, "Bader": 0.48}, "centre's_intrinsic_spin_population": 0.17, "dipole_moment_D": 0.0, "highest_filled_level_eV": -5.67, "orbital_gap_eV": 2.13, "zero_point_energy_kJ_per_mol": 82.8, "entropy_at_298_K_J_per_mol_K": 416, "strongest_harmonic_infrared_bands_[cm⁻¹,km/mol]": [[397, 43], [431, 11], [477, 8], [506, 122], [2108, 3608]], "atoms_Å": "Rh 0.000 0.000 0.000; C 1.684 -0.920 -0.198; O 2.674 -1.448 -0.373; C -1.444 0.600 1.129; O -2.319 0.978 1.747; C -1.028 -1.431 -0.784; O -1.627 -2.302 -1.198; C 0.786 1.754 -0.157; O 1.269 2.781 -0.199"}}, {"species": "Rh(CO)3", "name": "tricarbonylrhodium", "formula": "C3O3Rh", "spin": "doublet", "⟨S²⟩_in_ωB97M-V": 0.755, "starts_relaxed": {"by the learned potential": 16, "by DFT, until clearly higher": 5}, "in_PBE0-D3(BJ)": {"bonds_to_the_centre": [{"ligand": "CO", "count": 2, "distances_Å": {"Rh–C": 1.935}, "bond_order": 0.8, "relaxed_force_constant_N_per_m": 206, "ligand's_intrinsic_charge_e": -0.08}, {"ligand": "CO", "count": 1, "distances_Å": {"Rh–C": 1.863}, "bond_order": 0.96, "relaxed_force_constant_N_per_m": 273, "ligand's_intrinsic_charge_e": -0.06}], "angles_degrees": {"C–Rh–C": [97, 165]}, "centre's_charge_e": {"intrinsic": 0.23, "Bader": 0.35}, "centre's_intrinsic_spin_population": 0.51, "dipole_moment_D": 0.52, "highest_filled_level_eV": -6.13, "orbital_gap_eV": 2.84, "zero_point_energy_kJ_per_mol": 60.7, "entropy_at_298_K_J_per_mol_K": 379, "strongest_harmonic_infrared_bands_[cm⁻¹,km/mol]": [[398, 69], [471, 41], [522, 52], [2106, 1930], [2118, 750]], "atoms_Å": "Rh 0.000 0.000 0.000; C 0.582 -1.647 -0.833; O 0.874 -2.673 -1.221; C -0.375 1.849 0.430; O -0.649 2.891 0.788; C -0.773 -0.759 1.516; O -1.245 -1.223 2.441"}}, {"species": "CO", "name": "carbon monoxide", "formula": "CO", "smiles": "[C-]#[O+]", "spin": "singlet"}], "run_times": ["search over shapes, conformers and spins, with the learned potential OrbMol-v2, 3 runs (2 to 9 atoms): 11 to 37 s each on 4 vCPUs (AMD EPYC, Intel Xeon).", "PBE0-D3(BJ) relaxations and vibrations, in the DFT code, 3 runs (2 to 9 atoms): 6 to 784 s each on 4 vCPUs (AMD EPYC).", "single points in four functionals, with PBE0's charges and bond orders, in the DFT code, 3 runs (2 to 9 atoms): 9 to 99 s each on 4 vCPUs (AMD EPYC).", "PBE0 single points without and with spin–orbit coupling, in the DFT code, 3 runs (2 to 9 atoms): 3 to 101 s each on 4 vCPUs (AMD EPYC).", "CCSD(T) in a triple-zeta basis, and MP2 in a quadruple-zeta one, in the DFT code, in which at least one calculation stopped for want of memory (9 atoms): 169 s on 16 vCPUs (AMD EPYC).", "CCSD(T) in a triple-zeta basis, and MP2 in a quadruple-zeta one, in the DFT code (9 atoms): 561 s on 32 vCPUs (AMD EPYC).", "CCSD(T) in a triple-zeta basis, and MP2 in a quadruple-zeta one, in the DFT code (7 atoms): 265 s on 16 vCPUs (AMD EPYC).", "CCSD(T) in a triple-zeta basis, and MP2 in a quadruple-zeta one, in the DFT code (2 atoms): 3 s on 4 vCPUs (AMD EPYC).", "PBE0-D3(BJ) single points of the two unrelaxed fragments, in the DFT code (7 atoms): 9 s on 4 vCPUs (AMD EPYC)."]}